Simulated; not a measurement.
{"material": "amorphous Ta₇₁N₂₉", "nominal_atomic_percent": {"N": 29.0, "Ta": 71.0}, "how_its_cells_were_made": "The learned potential PET-MAD-S 1.6 cooled 6 melts of about 100 atoms (starting temperature 4400 to 4500 K) at 98 to 880 K/ps, with its pressure corrected to DFT's, to 45% of their starting temperature, and then to 300 K in a few ps. VASP, in r²SCAN at one k-point, without spin, then relaxed each glass's atoms and volume at 0 K. Springs keep nitrogen atoms from pairing while a cell is hot, so a real melt might lose that nitrogen as gas. So fast a quench leaves more disorder than a real glass has, and the composition may really crystallise or unmix.", "cell": "Number 1 of 6. One cell's values scatter about the glass's.", "atoms_in_the_cell": {"N": 29, "Ta": 71}, "structure": {"method": "A learned potential's quench, relaxed in r²SCAN by VASP.", "cubic_cell_side_angstrom": 11.367, "positions_angstrom": {"N": [[3.47, 7.01, 0.7], [2.86, 0.8, 0.19], [5.96, 5.69, 9.3], [6.08, 4.3, 6.78], [0.63, 5.89, 3.46], [7.73, 7.54, 6.44], [4.07, 6.01, 5.66], [5.99, 0.92, 4.68], [4.09, 3.73, 0.97], [1.18, 8.29, 1.85], [10.44, 8.95, 7.79], [5.26, 0.21, 2.02], [8.18, 7.16, 2.54], [7.24, 3.69, 4.41], [6.04, 2.78, 10.52], [2.16, 0.06, 5.84], [4.2, 8.82, 5.25], [2.16, 9.14, 7.55], [10.11, 7.49, 0.41], [6.86, 9.8, 5.45], [3.35, 3.45, 5.08], [10.03, 7.97, 3.98], [6.28, 6.19, 0.92], [5.35, 9.11, 0.52], [10.75, 2.25, 2.6], [10.49, 1.44, 8.07], [2.49, 6.53, 8.09], [8.96, 6.15, 9.91], [8.28, 9.62, 11.09]], "Ta": [[2.67, 1.8, 9.71], [1.11, 1.31, 7.34], [7.84, 1.75, 11.18], [3.31, 8.86, 1.61], [4.79, 1.77, 0.58], [8.11, 5.29, 5.91], [2.6, 5.42, 4.23], [8.99, 4.04, 10.16], [0.44, 8.5, 11.23], [8.42, 1.16, 8.46], [6.51, 4.09, 0.65], [2.7, 7.56, 6.17], [0.84, 7.94, 3.96], [4.06, 2.93, 7.31], [3.49, 11.13, 7.63], [9.84, 6.04, 3.34], [4.97, 7.18, 4.17], [1.51, 10.82, 10.39], [4.33, 4.07, 10.04], [7.04, 2.43, 6.13], [9.37, 3.1, 4.21], [0.59, 10.27, 2.07], [6.68, 2.13, 2.86], [3.9, 1.27, 5.04], [10.24, 9.96, 4.24], [10.68, 10.8, 8.66], [11.18, 2.45, 9.84], [10.03, 7.63, 6.17], [0.81, 1.51, 1.04], [10.04, 5.65, 8.21], [11.17, 5.77, 10.84], [0.49, 3.94, 2.75], [3.6, 8.55, 8.8], [7.07, 10.02, 9.41], [2.61, 6.41, 10.27], [5.35, 10.25, 3.78], [8.52, 9.68, 7.01], [7.76, 8.12, 4.47], [5.25, 7.18, 10.65], [1.37, 3.21, 5.59], [9.94, 0.85, 5.95], [9.38, 8.28, 9.76], [1.64, 6.34, 1.61], [4.35, 5.59, 1.86], [8.41, 6.28, 0.56], [9.17, 8.94, 1.72], [4.5, 5.87, 7.76], [5.57, 1.19, 9.23], [7.16, 5.31, 3.08], [4.29, 10.49, 10.78], [7.4, 6.94, 8.37], [6.95, 10.78, 1.11], [2.69, 9.97, 4.44], [9.45, 0.72, 2.3], [0.65, 9.97, 6.41], [0.01, 5.38, 5.63], [5.66, 8.58, 6.71], [5.21, 4.33, 4.9], [9.29, 3.64, 1.45], [6.35, 8.06, 1.93], [0.8, 0.98, 4.07], [3.14, 3.02, 2.86], [9.96, 3.28, 7.1], [9.9, 11.01, 11.19], [3.15, 0.26, 2.24], [1.57, 4.47, 8.32], [7.86, 11.27, 4.38], [6.76, 3.75, 8.66], [2.01, 3.93, 0.17], [6.05, 11.35, 6.71], [0.71, 7.71, 8.45]]}}, "density": {"method": "The volume that VASP's r²SCAN gave after the learned potential's quench.", "known_error": "Against 31 measured amorphous metals it was 3% high on average, and its root-mean-square error in a change was 9%.", "g_per_cm3": 15.0}, "resistivity": {"method": "Calculated by the Kubo–Greenwood formula, in r²SCAN without spin, by our plane-wave PAW DFT code, at 500 eV on a shifted 3×3×3 mesh. The formula's delta function is broadened to a half-width of 0.1 eV at 1/e of its height. The conductivity is averaged over the axes. The structure is VASP's relaxed one, with no thermal motion, so the temperature enters only by the Fermi function. Spin–orbit coupling, localisation beyond the cell, and a real sample's impurities, voids and surfaces are left out.", "known_error": "It narrowly missed our bar on 93 measured amorphous metals with under 40% of Mn, Fe and Co. It was about 10% low on average, and the root-mean-square error of the logarithm was 26% (32% among films), against 53% for one constant. By a split made afterwards, the 71 that are based on transition metals give 21% against 28%, with 83% of clearly different pairs in the right order, where our bar is 85%. All ten that measure over 300 µΩ cm came out at 0.4 to 0.7 of that. Only one of the 93 held nitrogen, and none was a boride or phosphide of an early transition metal.", "at_300_k_microohm_cm": 212.0, "at_other_broadenings_microohm_cm": {"0.05 eV": 236.0, "0.2 eV": 193.0, "0.4 eV": 191.0}, "notes_on_the_results": {"cautions": ["The ten checked alloys that were calculated at over 200 µΩ cm came out at 0.5 to 1.4 of their measured values, and mostly too low."]}}, "density_of_states": {"method": "Our sums over the same levels, in r²SCAN without spin, by our plane-wave PAW DFT code, each broadened by exp(−x²/s²) with s = 0.15 eV, and counting both spins.", "known_error": "It wasn't checked against measurements. A measured Sommerfeld coefficient is larger than the bare one, by the electrons' coupling to vibrations and spins.", "at_the_fermi_level_per_ev_and_atom": 0.48}, "run_times": ["r²SCAN ground state and Kubo–Greenwood sums in our DFT code (100 atoms): 231 s on 16 vCPUs (AMD EPYC)."]}